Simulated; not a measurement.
{"formula": "YMoN3", "space_group": "Pmc2_1", "property": "lattice thermal conductivity", "of": {"temperature_K": 300}, "method": {"name": "the phonons' Boltzmann equation with three-phonon, four-phonon and isotope scattering, and wave-like tunnelling between branches, on forces from r²SCAN", "program": "The DFT code, phono3py 4.13 and FourPhonon 1.3, with our own scripts for the force constants", "known_error": "In our test of r²SCAN near 300 K on 44 crystals that are bonded in three dimensions, it lay typically 13% above single crystals' measured values and 50% above polycrystals', and one in ten was off by a factor of 2."}, "notes": ["The crystal is taken as perfectly ordered, and any mixing of its elements on one kind of site, as in a solid solution, would usually lower the conductivity, and greatly if their masses differ widely.", "The conductivity is a mean over directions, for the perfect lattice as it is at 0 K, whether or not that survives to this temperature.", "The force constants were fitted to the forces in 142 randomly displaced supercells, with Born charges found by perturbation theory with r²SCAN.", "The strongest bonds set the cubic forces' share, which says little of a loosely held atom.", "The carriers' medians are weighted by the heat that each mode carries, and that of the free path needn't be the product of the other two. These medians follow whichever modes still carry the heat, so more scattering can raise them.", "Branches are counted from the lowest at each wavevector.", "The phonons' mesh has 819 wavevectors, and a listed mode's share of the heat is that of all its equivalent wavevectors together. The modes nearest Γ also stand for the longer waves that the mesh misses, so their shares, and those of the lowest frequencies, depend on the mesh.", "Tunnelling between branches is in the conductivity, and is left out of the shares of the heat and of the medians.", "Wavevectors q are in the reciprocal axes of the conventional cell.", "The remaining notes are on the crystal's structure and ground state.", "The gap in r²SCAN is typically 20 to 30% too narrow, by our tests."], "structure": {"cell": {"a": 3.534, "b": 5.966, "c": 6.175}, "sites": [["Y", "2a", 0, 0.1539, 0], ["Mo", "2b", 0.5, 0.3072, 0.4731], ["N", "2a", 0, 0.2268, 0.3678], ["N", "2b", 0.5, 0.1079, 0.7008], ["N", "2b", 0.5, 0.4169, 0.0822]], "relaxed_in": "r²SCAN", "starting_structure": "a calculated one from the Alexandria database"}, "values": {"conductivity_W_per_m_K": 6.6, "conductivity_by_axis_W_per_m_K": {"a": 8.0, "b": 6.6, "c": 5.1}, "isotopically_pure_conductivity_W_per_m_K": 6.6, "conductivity_in_100_nm_grains_W_per_m_K": 4.7, "conductivity_by_axis_within_one_100_nm_grain_W_per_m_K": {"a": 5.6, "b": 4.3, "c": 4.0}, "frequency_below_which_heat_is_carried_in_100_nm_grains_cm-1": {"50%": 100, "90%": 326}, "percent_of_heat_by_the_lowest_three_branches_in_100_nm_grains": 58, "lattice_thermal_diffusivity_mm2_per_s": 2.8, "isochoric_heat_capacity_MJ_per_m3_K": 2.36, "heat_carriers": {"median_free_path_nm": 26, "median_speed_km_per_s": 3.4, "median_lifetime_ps": 7.5, "percent_of_heat_capacity_that_carries_half_the_heat": 1.2}, "frequency_below_which_heat_is_carried_cm-1": {"50%": 78, "90%": 245}, "percent_of_heat_by_frequency_cm-1": {"0 to 50": 24, "50 to 100": 39, "100 to 150": 16, "150 to 200": 8, "200 to 250": 3, "250 to 300": 2, "300 to 350": 2, "350 to 400": 1, "400 to 450": 1, "over 450": 4}, "percent_of_heat_by_branch": {"1": 21, "2": 24, "3": 24, "4": 5, "5": 5, "6": 2, "7 to 30": 19}, "modes_that_carry_the_most_heat": [{"branch": 3, "at": "q = (1/13, 0, 0)", "equivalent_wavevectors": 2, "frequency_cm-1": 53, "speed_km_per_s": 7.0, "lifetime_ps": 30, "percent_of_heat": 3.4}, {"branch": 3, "at": "q = (0, 1/9, 0)", "equivalent_wavevectors": 2, "frequency_cm-1": 42, "speed_km_per_s": 6.7, "lifetime_ps": 40, "percent_of_heat": 3.3}, {"branch": 3, "at": "q = (1/13, 1/9, 1/7)", "equivalent_wavevectors": 8, "frequency_cm-1": 81, "speed_km_per_s": 6.4, "lifetime_ps": 11, "percent_of_heat": 3.0}, {"branch": 3, "at": "q = (1/13, 1/9, 0)", "equivalent_wavevectors": 4, "frequency_cm-1": 71, "speed_km_per_s": 7.1, "lifetime_ps": 14, "percent_of_heat": 2.7}, {"branch": 2, "at": "q = (0, 1/9, 0)", "equivalent_wavevectors": 2, "frequency_cm-1": 26, "speed_km_per_s": 4.1, "lifetime_ps": 78, "percent_of_heat": 2.5}, {"branch": 2, "at": "q = (1/13, 0, 0)", "equivalent_wavevectors": 2, "frequency_cm-1": 30, "speed_km_per_s": 4.1, "lifetime_ps": 53, "percent_of_heat": 2.1}, {"branch": 3, "at": "q = (1/13, 0, 1/7)", "equivalent_wavevectors": 4, "frequency_cm-1": 70, "speed_km_per_s": 6.5, "lifetime_ps": 12, "percent_of_heat": 2.0}, {"branch": 3, "at": "q = (0, 1/9, 1/7)", "equivalent_wavevectors": 4, "frequency_cm-1": 60, "speed_km_per_s": 5.8, "lifetime_ps": 13, "percent_of_heat": 1.8}], "heat_capacity_weighted_anharmonic_linewidth_percent_of_frequency": 2.0, "cubic_forces_at_classical_thermal_displacements_percent_of_harmonic": 13, "four_phonon_percent_of_heat_carrying_phonons_scattering": 7, "tunnelling_percent_of_conductivity": 4}, "ground_state": {"method": "r²SCAN", "program": "dft", "energy_above_hull_meV_per_atom": 34, "magnetic_order": "none"}, "notes_on_the_results": {"notes": ["The conductivity would be 8% higher without four-phonon scattering, and unchanged in the relaxation-time approximation.", "Our own correction for the longest sound waves, which phono3py's mesh samples poorly, gives 13% of the conductivity.", "The grains' walls are taken to scatter every phonon. The conductivity in grains includes 0.26 W/(m K) of tunnelling, which was calculated again with the walls' scattering added to the modes' widths. The values by axis within one grain include tunnelling.", "Tunnelling isn't calculated again for the mean values without four-phonon scattering and with one isotope of each element, but is held at 0.26 W/(m K).", "By the fitted force constants, the lowest optical mode at Γ is 100 cm⁻¹, moving the atoms mostly along b, with 57% of its kinetic energy on Y and 35% on Mo; and the lowest mode of the waves that double the cell, at q = (0, 0, 1/2), is 76 cm⁻¹, moving the atoms mostly along b, with 48% of its kinetic energy on Y, 40% on Mo and 12% on N. A mode can be low because its atoms are heavy, so these shares needn't show which atom is held most loosely.", "A separate calculation of its harmonic spectrum, by frozen waves, found no imaginary mode at its own wavevectors.", "The remaining notes are on the crystal's structure and ground state.", "The crystal lies 34 meV per atom above another structure of this formula, one from the Materials Project in space group C2/c."]}, "run_times": {"this_property": ["Drawing of randomly displaced supercells: 2 s on 4 vCPUs (AMD EPYC).", "r²SCAN single point, 80 runs: from 16 s (40 atoms, 2×2×2 k-mesh) to 27 s (40 atoms, 12 k-points) on 4 vCPUs (Intel Xeon), summing to 29 min.", "r²SCAN single point, 66 runs: from 6 s (50 atoms, 12 k-points) to 26 s (40 atoms, 18 k-points) on 16 vCPUs, summing to 16 min.", "r²SCAN DFPT permittivity and Born charges with their ground state (10 atoms, 128 k-points, further k-points of its own for the field's response): 16 s on 16 vCPUs (Intel Xeon).", "phono3py and FourPhonon, phonon Boltzmann transport with three-phonon scattering and randomly sampled four-phonon processes, after a fit of force constants to given forces (10 atoms, 819 three-phonon q-points): 2.8 min on 16 vCPUs (Intel Xeon).", "Together these used 7.1 vCPU-hours."]}}